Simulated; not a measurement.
{"material": "amorphous Si₃₁Ge₂₇S₂₂Se₂₀", "family": "selector and phase-change alloys", "design": {"base": "Ge", "second": "S", "second_percent": 22, "third": "Si", "third_percent": 31, "fourth": "Se", "fourth_percent": 20}, "nominal_atomic_percent": {"Ge": 27.0, "S": 22.0, "Se": 20.0, "Si": 31.0}, "method": "One cell of this glass, which learned potentials quenched from the melt and DFT then relaxed. One cell's values scatter about the glass's. The melts were cooled under a load, which was chosen to bring six trial glasses near their measured densities. So fast a quench leaves more disorder than a real glass has, and the composition may really crystallise or unmix. VASP then calculated the cells in r²SCAN+rVV10 at one k-point, without spin. A cell counts as relaxed if no force is over 0.15 eV/Å. A learned potential proposes how the ions follow a strain or a field, and directions in which it slides are pinned. That can leave one cell's modulus a fifth too high. The moduli are Voigt's averages, an upper bound. Neighbours are counted within 0.4 Å of the sum of their covalent radii but not across four-membered rings, and their means are over the atoms. The mean bond length averages each kind of bond's median. The formation energy is from the elements' crystals and molecules, whose runs had their own cutoff and k-meshes, with no correction. The electrons' responses are plain r²SCAN's. The spectrum is of independent electrons on a finer mesh, with the empty bands raised by HSE06's shift. Tauc's line is fitted where α is 100,000 to 400,000 per cm. The index is at 1550 nm, from that spectrum alone. The index leaves out the defects' absorption, below the Tauc gap or under 0.25 eV in r²SCAN. A nearly gapless cell's index can be a fifth from the others'.", "check_against_measurements": {"summary": "Against measurements on chalcogenide films and glasses, this method's mean error, and its root-mean-square error in a change, were: density 3% low and 4% (32 cases, and 1 with no value); Young's modulus 14% low and 20% (32 cases); index 7% high and 11% (18 cases); dielectric constant κ 4% high and 24% (8 cases, and 2 with no value); Tauc gap 22% low and 29% (27 cases). Over amorphous materials of all sorts, they were 1% high and 2% for 50 bond lengths, and 1% high and 13% for 53 coordination numbers. Between like materials the Tauc gap did no better than predicting no change. There were too few cases to judge dielectric constant κ. No formation energy or thermal conductivity was compared.", "properties": {"density": {"bar": "met", "least_change_taken_as_resolved": "10%"}, "Young's modulus": {"bar": "missed, with an error in a change of 20%, against a bar of 13% and 44% for predicting no change", "least_change_taken_as_resolved": "22%"}, "refractive index": {"bar": "missed, with an error in a change of 11%, against a bar of 3.5% and 22% for predicting no change", "least_change_taken_as_resolved": "13%"}, "mean bond length": {"bar": "missed, with an error in a change of 2.7% among films, against a bar of 2% and 22% for predicting no change", "least_change_taken_as_resolved": "4%"}, "mean coordination number": {"bar": "missed, with an error in a change of 13% (15% among films), against a bar of 10% and 69% for predicting no change", "least_change_taken_as_resolved": "17%"}}, "failed": {"Tauc gap, between like materials": "an error in a change of 29%, against a bar of 9% and 24% for predicting no change"}}, "atoms_in_the_cell": {"Ge": 27, "S": 22, "Se": 20, "Si": 31}, "density_g_per_cm3": 3.398, "youngs_modulus_gpa": 37.211, "mean_coordination": 3.18, "mean_bond_length_angstrom": 2.354, "formation_energy_ev_per_atom": -0.177, "bulk_modulus_gpa": 22.95, "shear_modulus_gpa": 15.129, "failures": [], "structure_from_the_learned_potential": {"cubic_cell_side_angstrom": 13.611, "positions_angstrom": {"Ge": [[5.585, 2.633, 1.861], [4.484, 5.486, 6.193], [9.382, 10.021, 10.528], [10.707, 6.251, 2.064], [3.498, 7.914, 3.108], [3.485, 6.68, 12.226], [3.533, 1.251, 1.955], [1.5, 6.653, 2.03], [3.232, 1.442, 4.563], [3.239, 3.264, 6.36], [2.623, 8.153, 10.339], [5.746, 5.793, 12.498], [0.714, 13.211, 10.976], [4.525, 9.735, 10.991], [1.908, 2.847, 0.861], [5.588, 5.086, 1.206], [8.643, 2.19, 4.894], [11.522, 10.725, 0.235], [2.889, 12.539, 0.755], [1.988, 5.248, 13.599], [13.195, 11.022, 11.985], [8.692, 0.356, 6.696], [0.912, 8.96, 12.076], [11.788, 10.515, 10.049], [3.84, 8.331, 0.497], [10.581, 1.252, 3.598], [6.539, 3.049, 4.091]], "S": [[9.996, 3.891, 12.797], [0.431, 4.073, 6.165], [4.615, 12.992, 8.892], [7.418, 1.667, 0.801], [6.597, 12.265, 2.042], [6.68, 11.206, 5.354], [13.291, 13.024, 1.887], [11.042, 7.278, 12.136], [7.85, 4.882, 1.451], [10.824, 4.233, 7.043], [0.035, 5.194, 12.486], [2.516, 2.737, 8.49], [1.799, 10.861, 8.394], [12.071, 12.264, 8.646], [0.706, 13.546, 6.432], [12.453, 8.668, 8.913], [2.858, 13.093, 11.968], [9.964, 12.578, 3.252], [6.046, 12.98, 12.158], [12.72, 2.159, 9.006], [10.942, 4.436, 3.359], [1.58, 7.563, 6.401]], "Se": [[12.119, 9.5, 2.191], [11.864, 6.968, 5.812], [1.871, 4.922, 3.65], [9.551, 9.639, 6.767], [7.73, 11.363, 9.466], [9.201, 1.531, 8.876], [0.537, 1.679, 12.602], [6.551, 3.719, 11.65], [11.177, 0.592, 6.07], [2.341, 11.574, 3.845], [8.886, 6.454, 8.868], [10.729, 0.794, 0.136], [9.204, 7.74, 3.523], [0.114, 5.637, 9.096], [4.878, 6.558, 8.272], [5.326, 1.742, 5.781], [9.135, 10.61, 12.983], [13.443, 2.954, 2.108], [1.925, 9.762, 0.517], [12.915, 10.429, 5.673]], "Si": [[9.755, 5.979, 13.354], [2.779, 6.557, 4.963], [12.822, 7.389, 1.651], [5.265, 11.973, 0.337], [7.825, 7.021, 12.503], [6.035, 8.42, 7.516], [2.625, 12.994, 5.683], [8.405, 6.227, 5.223], [6.296, 5.391, 4.657], [3.585, 11.706, 7.459], [6.188, 10.578, 3.331], [0.1, 6.089, 6.872], [0.544, 3.546, 8.249], [11.175, 12.654, 1.564], [8.288, 7.717, 7.053], [7.988, 3.458, 13.44], [12.853, 1.199, 0.811], [0.082, 11.732, 7.361], [10.968, 2.21, 7.714], [5.492, 9.793, 13.223], [7.191, 8.539, 2.446], [13.029, 7.187, 12.938], [8.13, 7.965, 10.398], [4.97, 10.122, 6.226], [4.013, 10.028, 4.045], [4.497, 12.132, 10.895], [11.717, 8.95, 6.932], [6.448, 9.422, 9.593], [5.607, 6.782, 2.896], [9.732, 4.276, 5.184], [7.592, 8.95, 0.139]]}}, "structure_relaxed_by_dft": {"cubic_cell_side_angstrom": 13.573, "positions_angstrom": {"Ge": [[5.518, 2.592, 1.869], [4.445, 5.387, 6.299], [9.378, 9.99, 10.537], [10.673, 6.264, 2.013], [3.373, 7.808, 3.215], [3.512, 6.794, 12.303], [3.459, 1.164, 2.029], [1.458, 6.589, 2.139], [3.163, 1.551, 4.607], [3.192, 3.169, 6.621], [2.623, 8.088, 10.304], [5.742, 5.772, 12.488], [0.662, 13.223, 10.884], [4.528, 9.729, 10.823], [1.943, 2.855, 0.902], [5.564, 5.042, 1.237], [8.589, 2.145, 4.849], [11.518, 10.688, 0.234], [2.823, 12.435, 0.496], [2.043, 5.275, 0.078], [13.175, 11.009, 11.944], [8.696, 0.238, 6.555], [0.968, 8.964, 12.006], [11.764, 10.493, 10.012], [3.978, 8.368, 0.636], [10.503, 1.335, 3.449], [6.475, 3.024, 4.107]], "S": [[10.027, 3.848, 12.861], [0.464, 4.015, 6.379], [4.731, 13.014, 8.729], [7.431, 1.648, 0.874], [6.398, 12.296, 1.99], [6.668, 11.186, 5.243], [13.243, 13.074, 1.903], [11.074, 7.217, 11.988], [7.84, 4.889, 1.505], [10.728, 4.199, 7.022], [0.078, 5.184, 12.534], [2.41, 2.728, 8.826], [1.876, 10.901, 8.378], [12.02, 12.207, 8.554], [0.731, 13.531, 6.402], [12.406, 8.637, 8.882], [2.867, 13.112, 11.746], [9.867, 12.599, 3.103], [6.023, 13.005, 12.032], [12.529, 2.089, 9.043], [10.975, 4.498, 3.38], [1.599, 7.481, 6.736]], "Se": [[12.086, 9.491, 2.212], [11.89, 6.903, 5.826], [1.642, 4.942, 3.86], [9.568, 9.639, 6.622], [7.768, 11.332, 9.411], [9.119, 1.369, 8.776], [0.61, 1.728, 12.525], [6.59, 3.69, 11.66], [11.19, 0.636, 5.925], [2.265, 11.474, 3.809], [8.958, 6.488, 8.794], [10.796, 0.689, 13.451], [9.121, 7.719, 3.473], [13.497, 5.574, 9.286], [4.992, 6.582, 8.31], [5.334, 1.666, 5.785], [9.102, 10.604, 12.978], [13.371, 2.981, 2.041], [2.027, 9.823, 0.5], [12.995, 10.349, 5.648]], "Si": [[9.796, 5.969, 13.251], [2.689, 6.519, 5.168], [12.792, 7.402, 1.624], [5.221, 11.912, 0.188], [7.829, 6.987, 12.434], [6.075, 8.411, 7.416], [2.623, 12.962, 5.58], [8.362, 6.201, 5.17], [6.218, 5.372, 4.693], [3.633, 11.721, 7.369], [6.08, 10.561, 3.238], [0.073, 6.035, 7.06], [0.455, 3.495, 8.468], [11.167, 12.647, 1.485], [8.318, 7.722, 6.965], [7.999, 3.448, 13.492], [12.83, 1.229, 0.725], [0.129, 11.708, 7.321], [10.866, 2.161, 7.645], [5.498, 9.746, 13.038], [7.07, 8.497, 2.389], [13.035, 7.205, 12.879], [8.12, 7.944, 10.334], [4.978, 10.104, 6.155], [3.956, 9.944, 4.019], [4.524, 12.145, 10.718], [11.721, 8.916, 6.881], [6.477, 9.406, 9.484], [5.489, 6.75, 2.926], [9.691, 4.246, 5.133], [7.565, 8.911, 0.098]]}}, "run_times": ["melt and quench on a learned NEP in LAMMPS, and an anneal on PET-MAD-S 1.6, 6 runs (100 atoms): 915 to 994 s each on 4 vCPUs (AMD EPYC, Intel Xeon).", "r²SCAN+rVV10 relaxation in VASP, 6 runs (100 atoms): 498 to 855 s each on 16 vCPUs (AMD EPYC).", "r²SCAN response to a field in VASP, with no result, 2 runs: 58 to 64 s each on 16 vCPUs (Intel Xeon).", "r²SCAN+rVV10 elastic constants in VASP, 6 runs (100 atoms): 654 to 1,188 s each on 16 vCPUs (AMD EPYC, Intel Xeon).", "HSE06 levels in VASP, 4 runs (100 atoms): 190 to 1,630 s each on 16 vCPUs (AMD EPYC).", "r²SCAN optical spectrum in VASP, 4 runs (100 atoms): 466 to 908 s each on 16 vCPUs (AMD EPYC, Intel Xeon).", "r²SCAN response to a field in VASP, 2 runs (100 atoms): 976 to 2,683 s each on 16 vCPUs (AMD EPYC, Intel Xeon).", "r²SCAN+rVV10 force constants in VASP, 2 runs (100 atoms): 494 to 760 s each on 16 vCPUs (Intel Xeon)."]}